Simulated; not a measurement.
{"formula": "Rh3Al", "space_group": "I4/mmm", "property": "electric field gradients and quadrupole couplings", "method": {"name": "r²SCAN", "program": "dft", "known_error": "In our tests on 74 crystals, 83 quadrupole couplings of various elements lay typically 10% from the measured ones, and within 25% four times in five, though small ones can be far off."}, "notes": ["The gradients are for atoms at rest. Vzz is the tensor's principal value of largest size. A coupling is the size of eQVzz/h, for the isotope's tabulated quadrupole moment Q (Stone, IAEA, INDC(NDS)-0833, 2021). A site's number counts its element's sites in the structure's order."], "caution": "Some of these results are doubtful; see the notes after them.", "values": {"sites": {"Rh1": {"Vzz_1e21_V_per_m2": -0.13, "asymmetry": 0.0}, "Rh2": {"Vzz_1e21_V_per_m2": 2.49, "asymmetry": 0.0}, "Al": {"Vzz_1e21_V_per_m2": -0.25, "asymmetry": 0.0, "Vzz_axis": "along c", "isotope": "27Al", "quadrupole_coupling_size_MHz": 0.892, "highest_NQR_line_MHz": 0.268}}}, "structure": {"cell": {"a": 3.832, "c": 7.443}, "sites": [["Rh", "2a", 0, 0, 0], ["Rh", "4d", 0, 0.5, 0.25], ["Al", "2b", 0, 0, 0.5]], "relaxed_in": "r²SCAN", "starting_structure": "a calculated one from the Open Quantum Materials Database"}, "ground_state": {"method": "r²SCAN", "program": "dft", "energy_above_hull_meV_per_atom": 67, "magnetic_order": "none"}, "notes_on_the_results": {"notes": ["By Löwdin's projections, Al's p orbital along the axis of Vzz holds 0.77 electrons, and the two across it 0.74 each on average. These counts move charge from anions to cations, so they compare only between sites with like neighbours, and to about 0.03 electron. In our tests an imbalance of under 0.2 electron followed the gradient poorly.", "At Rh1 and Rh2, a coarser mesh of k-points may change the gradient by up to a quarter, or by 0.04 × 10²¹ V/m² where it is small."]}, "run_times": {"this_property": ["r²SCAN single point with electric field gradients (4 atoms, 18,000 k-points): 11 s on 16 vCPUs (AMD EPYC).", "r²SCAN single point with electric field gradients (4 atoms, 7,776 k-points): 20 s on 4 vCPUs (AMD EPYC).", "r²SCAN single point (4 atoms, 3,888 k-points): 16 s on 4 vCPUs (AMD EPYC).", "Together these used 5.3 vCPU-minutes."]}}